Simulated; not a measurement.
{"film": "amorphous InGaZnO₄ (cooled at 3 K/ps)", "defect": "an oxygen vacancy", "method": "Plane-wave PAW DFT in VASP 6.6.1, with the potentials In_d, Ga_d_GW, Zn, O and H, at 450 eV, in a periodic amorphous cell of about 72 metal atoms, made self-consistent at the one k-point (¼, ¼, ¼). Each run begins with a rough one in PBEsol, which in a charged cell gives a BRMIX warning, as it starts from neutral atoms. Every run is a single point at a structure that r²SCAN relaxed in our DFT code, in a cell that a learned potential had quenched. A defect's structure is a minimum from a search about one site. It needn't be the lowest there, nor its charge the stable one. The cell has one defect for about 100 O, and a uniform background cancels any charge. Its O are matched to the perfect film's by the least movement, which also names any vacant site, and a distance from the defect is from the nearest of that site and its H. r²SCAN and LAK are meta-GGAs, and HSE06 is a screened hybrid. A shift is a core electron's binding energy, as XPS sees it, less its element's mean in the perfect cell. An initial-state shift has no hole, and is that of the depth of r²SCAN's 1s level, for the metals too. A shift with the hole comes from the cost in total energy of taking an electron from one atom's O 1s, In 3d, Ga 2p or Zn 2p shell and out of the cell, while the valence electrons relax, without spin, and the atoms and the other core electrons are held. That cost less the 1s level's depth is set against its mean over eight O, or two atoms of that metal, drawn at random from the perfect cell, and the difference is added to the initial-state shift. A defect's cell is aligned with the perfect one on the levels of the half of the atoms that lie furthest from the defect. The atoms described are any hydroxyl's O, the nearest metal to any H on metal and, where electrons are trapped, the nearby metal or pair of metals whose spheres gain most s electrons in r²SCAN. Beside an H, those must also match the metals that hold the electrons in our DFT code. If that leaves no O or no metal, the most changed one is added, which is that within 4 Å whose 1s level the defect moves most, up or down. In, Ga and Zn count as bonded to O within 2.65, 2.35 and 2.5 Å, and to H within 2.45, 2.2 and 2.25, and H to O within 1.3.", "film's_making": "The film is modelled by 8 cubic, periodic and stoichiometric cells of 168 atoms, with no surface and no hydrogen of their own. A learned potential cooled each from a melt, at 3 K/ps from 1,900 to 700 K, at no pressure. r²SCAN relaxed the cells to zero pressure, though a cube keeps a shear stress of about 1 GPa, and aged them: it put a vacancy (neutral, and +2) or a proton at each O, or a hydride beside each metal atom, relaxed, undid that and relaxed again, and kept any form that was over 0.04 eV lower with no O–O or metal–metal bond. A wider search can still find lower ones. A sputtered or ALD film isn't made so, and its structure may differ.", "known_errors": "An initial-state shift can have the wrong sign beside a defect: in our first 450 or so defects, r²SCAN's hole added 0.4 to 1.0 eV at a hydroxyl, and took 0.3 to 1.0 eV from a metal with trapped electrons, 0.2 ± 0.1 from a hydride's metal and 0.1 ± 0.2 from an O beside a vacancy. Beside a charged defect that was alone, with no free carriers, the shifts would be roughly 0.2 eV higher for each positive charge and lower for each negative one, which can be 100% of them, and that isn't added. The few drawn atoms leave the zero of the shifts with a hole unsure by about 0.04 eV, or 8% of a shift of 0.5 eV. In five defects' cells, a cutoff of 600 eV or four k-points moved r²SCAN's shifts by at most 0.01 eV, or 2% of their mean size. Between gases, such shifts were within about 5% of those of PySCF with all electrons, though each metal had only two or three gases. No larger cell was tried, and no second code has repeated a film.", "lab_check": "Against hydroxyls' measured O 1s shifts in eight crystalline hydroxides and oxyhydroxides, r²SCAN's were 14% (0.16 eV) off on average, mostly too small, which passes our bar of 25%. LAK's and HSE06's were 12% off. In amorphous InGaZnO₄, ZnGa₂O₄ and ZnAl₂O₄, seven separations of O 1s from a metal's line, less the same in that metal's own oxide, were 92% (0.23 eV) off in r²SCAN, which misses that bar, though the sources themselves scatter by 0.1 to 0.3 eV. The shifts of metal–metal bonds in GaSe and InSe had the right sign and were 33% too small, but are too few for a test. No shift at a vacancy or a hydride was checked.", "series": "XPS shifts: oxygen vacancies in amorphous InGaZnO₄ (cooled at 3 K/ps)", "cell": {"name": "cell 7, site 105", "atoms_with_no_defect": "In24 Ga24 Zn24 O96", "side_Å": 12.9, "film's_density_g/cm³": 5.88}, "charge": "0", "metals_about_the_vacant_site_in_the_perfect_film": "In2Ga", "atoms_within_4_Å_of_the_defect_or_described_below,_by_their_numbers_in_this_cell,_xyz_in_Å": "the vacant site: 0.00 0.00 0.00; Ga 32: -1.45 -0.39 0.31; In 11: 0.23 1.59 0.71; In 9: 2.07 -0.48 -1.15; O 73: 1.10 1.39 -1.77; O 95: 2.36 0.89 0.53; O 129: -1.68 -1.94 -0.66; O 151: -1.97 -0.57 2.09; O 133: 0.96 -1.81 -2.26; O 143: 0.63 1.02 2.85; O 118: -3.04 0.46 -0.44; Zn 67: 2.17 -0.15 2.29; Zn 70: -0.95 -1.85 -2.46; O 137: 1.81 -1.98 1.95; O 138: -1.55 2.73 1.18; O 87: -1.27 0.10 -3.18; Ga 38: -0.19 1.66 -3.01; O 164: 1.10 3.59 0.14; Ga 40: -3.08 2.20 0.40; In 7: 2.73 2.55 -1.05; Ga 41: -1.78 -3.50 0.30; Zn 53: -3.07 0.37 -2.45", "atoms": [{"line": "O 1s of atom 73", "is": "the most changed O within 4 Å", "neighbours_(and_how_many_O_each_metal_has)": "Ga at 1.81 Å (4 O), In at 2.13 Å (6 O), In at 2.20 Å (5 O), In at 2.63 Å (5 O)", "from_the_defect_Å": 2.5, "in_the_perfect_film": "Ga at 1.79 Å (4 O), In at 2.08 Å (6 O), In at 2.19 Å (6 O)", "moved_from_there_Å": 0.24, "initial-state_shift_in_r²SCAN_eV": 0.29, "of_which_the_change_from_the_perfect_film_eV": 0.39, "shift_with_the_hole_eV": {"r²SCAN": 0.13, "LAK": 0.14, "HSE06": 0.14}}, {"line": "In 3d of atom 11", "is": "a metal with a share of the trapped electrons", "neighbours": "O at 2.17, 2.25, 2.26, 2.26 and 2.63 Å; nearest metal Ga at 2.62 Å", "from_the_defect_Å": 1.76, "in_the_perfect_film": "O at 2.07, 2.10, 2.15, 2.16 and 2.21 Å; nearest metal Zn at 2.98 Å", "moved_from_there_Å": 0.36, "s_electrons_gained_in_r²SCAN": 0.1, "initial-state_shift_in_r²SCAN_eV": 0.49, "of_which_the_change_from_the_perfect_film_eV": 0.2, "shift_with_the_hole_eV": {"r²SCAN": -0.02, "LAK": 0.0, "HSE06": -0.04}}, {"line": "Ga 2p of atom 32", "is": "a metal with a share of the trapped electrons", "neighbours": "O at 1.85, 1.86 and 1.95 Å; nearest metal In at 2.62 Å", "from_the_defect_Å": 1.54, "in_the_perfect_film": "O at 1.80, 1.82, 1.82 and 1.90 Å; nearest metal Ga at 2.97 Å", "moved_from_there_Å": 0.33, "s_electrons_gained_in_r²SCAN": 0.09, "initial-state_shift_in_r²SCAN_eV": 0.19, "of_which_the_change_from_the_perfect_film_eV": 0.23, "shift_with_the_hole_eV": {"r²SCAN": -0.35, "LAK": -0.38, "HSE06": -0.37}}], "other_atoms_within_4_Å": {"columns": "the atom (and its neighbours), its distance from the defect in Å, its initial-state shift in r²SCAN, and the change in that from the perfect film, in eV", "rows": ["In 9 (5 O, was 6 O) 2.42 0.41 0.31", "O 95 (In4Zn) 2.58 0.14 0.12", "O 129 (Ga2Zn) 2.65 0.12 0.00", "O 151 (In2Ga) 2.93 -0.15 -0.19", "O 133 (In2Zn) 3.05 -0.12 0.29", "O 143 (In2Zn2) 3.09 0.15 -0.22", "O 118 (InGa2Zn) 3.11 0.71 -0.15", "Zn 67 (4 O) 3.16 -0.04 -0.10", "Zn 70 (4 O) 3.22 0.27 0.02", "O 137 (GaZn2) 3.32 -0.46 0.01", "O 138 (InGaZn) 3.36 0.06 -0.32", "O 87 (Ga2Zn2) 3.43 0.62 0.03", "Ga 38 (4 O) 3.44 0.37 0.12", "O 164 (In3Ga) 3.76 0.81 -0.04", "Ga 40 (4 O) 3.81 0.08 -0.15", "In 7 (6 O) 3.88 0.20 0.26", "Ga 41 (4 O) 3.94 -0.51 -0.01", "Zn 53 (4 O) 3.95 0.46 0.00"]}, "initial-state_shifts_in_r²SCAN_of_the_cell's_95_O": {"mean_change_from_the_perfect_film_of_the_11_within_4_Å_eV": -0.01, "greatest_eV": {"here": 0.81, "at_the_same_sites_in_the_perfect_film": 0.86}, "number_over_+0.8_eV": {"here": 1, "at_the_same_sites_in_the_perfect_film": 2}}, "mean_seconds_for_one_hole_on_16_vCPUs,_with_the_last_two_starting_from_r²SCAN's_orbitals": {"the start in PBEsol": 315, "r²SCAN": 521, "LAK": 596, "HSE06": 3021}, "run_times": ["r²SCAN ground state, with core levels and field gradients, in VASP, 2 runs (167 to 168 atoms): 774 to 1,044 s each on 16 vCPUs (AMD EPYC, Intel Xeon).", "single points with a core hole in r²SCAN, then LAK, then HSE06, in VASP, 3 runs (167 atoms): 3,487 to 5,550 s each on 16 vCPUs (AMD EPYC, Intel Xeon).", "LAK ground state, with core levels and field gradients, in VASP (167 atoms): 881 s on 16 vCPUs (Intel Xeon).", "HSE06 ground state, with core levels and field gradients, in VASP (167 atoms): 2,301 s on 16 vCPUs (AMD EPYC)."]}